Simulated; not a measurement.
{"formula": "NaSrBO3", "space_group": "P2_1/c", "property": "relaxed structure and formation energy", "method": {"name": "r²SCAN", "program": "dft", "known_error": "On oxides and halides in our tests, it missed measured formation enthalpies by 0.07 eV per atom and volumes by 1% on average. Its competing phases and elements may have used one too. Put on one zero, their energies agreed within 0.13 meV per atom in nine of ten, but about one magnetic run in fifty ended in another state."}, "notes": ["A learned potential took the relaxation's first steps, and DFT finished it. No distortion of lower symmetry was looked for, except any that an order of spins or orbitals brings, so the crystal may be unstable against one.", "The hull is built from a list of measured and predicted phases of these elements, in the same method. Most of those were relaxed by a learned potential and then loosely by DFT, which in a few left the potential's cell as it was.", "A label such as O1 counts that element's sites, in the structure's order.", "The formation energy is relative to bcc Na, fcc Sr (ferromagnetic in r²SCAN, unlike the real metal; the moments lower that metal by about 8 meV per Sr atom), α-rhombohedral B and O₂ molecules.", "Our list of phases has no other structure of this formula, so none was compared.", "The gap in r²SCAN is typically 20 to 30% too narrow, by our tests."], "values": {"formation_energy_eV_per_atom": -2.76, "energy_above_hull_meV_per_atom": 0, "cohesive_energy_eV_per_atom": 5.69, "band_gap_eV": 4.6, "gap_is_direct": true, "least_direct_gap_eV": 4.6, "density_g_per_cm3": 3.86, "volume_Å3_per_atom": 12.14, "magnetic_order": "none", "dimensions_of_bonding": 3, "is_polar": false, "nearest_neighbours_Å": {"B–O": 1.38, "Na–O": 2.28, "Sr–O": 2.59}, "neighbours": {"Na": "6 O at 2.28 to 2.57 Å [NaO₆ octahedron, uneven bonds, angles 79 to 106°]", "Sr": "9 O at 2.59 to 2.82 Å", "B": "3 O at 1.38 Å", "O1": "1 B at 1.38 Å, 2 Na at 2.30 and 2.57 Å and 3 Sr (1 at 2.59, 1 at 2.75 and 1 at 2.78 Å)", "O2": "1 B at 1.38 Å, 2 Na at 2.28 and 2.35 Å and 3 Sr (1 at 2.61, 1 at 2.74 and 1 at 2.82 Å)", "O3": "1 B at 1.38 Å, 2 Na at 2.28 and 2.38 Å and 3 Sr (1 at 2.67, 1 at 2.72 and 1 at 2.73 Å)"}, "shortest_distances_of_other_pairs_Å": {"Sr–B": 2.89, "Na–Na": 3.02, "Na–Sr": 3.14, "Sr–Sr": 3.7}, "lowest_mixture_of_other_formulas": [{"formula": "NaSr4(BO3)3", "space_group": "Ia-3d", "share_of_atoms": 0.708, "formation_energy_eV_per_atom": -2.969, "structure_is_from": "the Materials Project"}, {"formula": "Na3BO3", "space_group": "P2_1/c", "share_of_atoms": 0.292, "formation_energy_eV_per_atom": -2.142, "structure_is_from": "the Materials Project"}], "energy_above_that_mixture_meV_per_atom": -32}, "measured": ["Measured: density 3.824 g/cm³ (X-ray density, powder X-ray diffraction)."], "structure": {"cell": {"a": 5.32, "b": 9.24, "c": 6.033, "beta": 100.67}, "sites": [["Na", "4e", 0.2432, 0.2415, 0.4648], ["Sr", "4e", 0.2537, 0.5858, 0.2832], ["B", "4e", 0.2523, 0.5808, 0.7612], ["O", "4e", 0.0705, 0.645, 0.8647], ["O", "4e", 0.2275, 0.0607, 0.1882], ["O", "4e", 0.4599, 0.6581, 0.7175]], "relaxed_in": "r²SCAN", "before_relaxation": {"source": "a calculated one from the Materials Project", "space_group": "P2_1/c", "cell": {"a": 5.393, "b": 9.337, "c": 6.128, "beta": 100.26}, "sites": [["Na", "4e", 0.2435, 0.2412, 0.4648], ["Sr", "4e", 0.2533, 0.5871, 0.2849], ["B", "4e", 0.2539, 0.5797, 0.7629], ["O", "4e", 0.0767, 0.645, 0.8691], ["O", "4e", 0.2238, 0.0606, 0.187], ["O", "4e", 0.4629, 0.6552, 0.7198]]}}, "notes_on_the_results": {"notes": ["Through its 6 O, Na shares faces with 2 Na and 3 Sr, edges with 3 Sr, and corners with 3 Sr and 6 B. Through its 9 O, Sr shares faces with 3 Na and 1 Sr, edges with 3 Na, 4 Sr and 4 B, and corners with 3 Na, 6 Sr and 1 B. Through its 3 O, B shares edges with 4 Sr, and corners with 6 Na and 1 Sr.", "The relaxed crystal is itself among the listed phases, one from the Materials Project, and the Materials Project or the COD lists a sample in its space group.", "No moments survive from a start with parallel spins.", "The band gap is direct, at Γ."]}, "run_times": {"relaxation_and_ground_state": ["The learned potential PET-MAD, first guess at the structure, which DFT may not use (24 atoms): 17 s on 4 vCPUs (Intel Xeon).", "r²SCAN single point (24 atoms, 32 k-points, spin-polarised): 27 s on 4 vCPUs (AMD EPYC).", "r²SCAN single point (24 atoms, 120 k-points): 9 s on 16 vCPUs (AMD EPYC).", "r²SCAN relaxation (24 atoms, 32 k-points, 5 steps): 7 s on 16 vCPUs (AMD EPYC).", "r²SCAN single point with band energies (24 atoms, 32 k-points, bands at 94 k-points): 12 s on 16 vCPUs (AMD EPYC).", "r²SCAN single point with band energies (24 atoms, 32 k-points, bands at 16 k-points): 16 s on 4 vCPUs (AMD EPYC).", "Together these used 11 vCPU-minutes."]}}